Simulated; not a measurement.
{"formula": "BaV7O9", "space_group": "P4/mmm", "property": "altermagnetism and spin splitting", "method": {"name": "r²SCAN+U (U = 1 eV on V)", "program": "dft", "known_error": "Its classing of a given order agreed with a second analysis for all 137 antiferromagnets in our tests, so it is as sure as the calculated order and structure."}, "notes": ["These values belong to the calculated collinear order, which may well not be the real one, and another order would have others.", "In the calculated order, spins are opposed in all of the V3–V3 pairs at 2.82 Å and in half of the V1–V3 pairs at 2.83 Å. An element's sites are numbered as they come in the structure. The real crystal's pattern can be another.", "The remaining notes are on the crystal's structure and ground state.", "r²SCAN+U can choose the wrong magnetic order, or give one to a crystal that really has none."], "caution": "The crystal's structure or ground state is in some doubt; see the notes after the results.", "structure": {"cell": {"a": 3.992, "c": 12.031}, "sites": [["Ba", "1a", 0, 0, 0], ["V", "1d", 0.5, 0.5, 0.5], ["V", "2h", 0.5, 0.5, 0.163], ["V", "4i", 0, 0.5, 0.3331], ["O", "1c", 0.5, 0.5, 0], ["O", "2e", 0, 0.5, 0.5], ["O", "2g", 0, 0, 0.3361], ["O", "4i", 0, 0.5, 0.174]], "relaxed_in": "r²SCAN+U (U = 1 eV on V)", "starting_structure": "a guess, made by putting other elements into another crystal's structure, and relaxing or resizing it with learned potentials"}, "values": {"is_altermagnet": false, "largest_spin_moment_within_a_sphere_μB": 1.42}, "ground_state": {"method": "r²SCAN+U", "program": "dft", "energy_above_hull_meV_per_atom": 186, "magnetic_order": "antiferromagnetic", "kind_of_order_is_decided_in_this_method": false}, "notes_on_the_results": {"notes": ["It isn't an altermagnet, since a translation takes one spin's atoms to the other's, which makes the two spins' bands the same at every k-point. None of the orders that were searched is one.", "The remaining notes are on the crystal's structure and ground state.", "The lowest calculated mixture of competing phases rests on the fitted energy of V, with which that metal's compounds are usually off by 0.1 eV for each of its atoms, and seldom by over 0.3. Alloys and other metal-rich compounds of V are left out in r²SCAN+U, and one of them might lower the mixture.", "The magnetic order is undecided, since the states that were compared may fill their orbitals differently.", "In its magnetic order, a distortion shifts atoms by up to 0.04 Å, which is averaged out in the structure that is given.", "The crystal comes out as a metal with its U, which suits insulators: a U favours moments, and an order of charges or orbitals that would open a gap can be missed."]}}